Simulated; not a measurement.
{"formula": "TaNi4Al5", "space_group": "P4/mmm", "property": "orbital make-up of the electronic states", "method": {"name": "r²SCAN, with Löwdin's projections of the states", "program": "our DFT code", "known_error": "In our tests on 61 crystals, our DFT code and VASP agreed within 0.05 eV on a centre and 1 point on a share nine times in ten, but another choice of orbitals often changes a share by 10 to 60% of itself, and typically moves a centre by 0.1 eV, or by 0.3 for an early metal's d and 0.7 for a metal's p."}, "notes": ["Our DFT code projects the states on free atoms' orbitals, made orthogonal by Löwdin's method, and our own script averages over energy, so counts and shares are approximate.", "A shell's centre is the mean energy of the middle 80% of its filled states, over all its element's atoms, and its marks are the means around their 10% and 90% points. Its count includes its share of the bonds, so a formally empty shell has one too.", "Energies are from the Fermi level, and states are counted down to −12 eV, or −17 for Ta 5d and Al 3p. A shell may have gaps between its marks, so its centre is a mean and needn't be a level. Weight in a distant band can pull a mark far out, and the centre too.", "Densities of states are of both spins, and are converged to about 5%, except beside narrow peaks and in dips. Those at the Fermi level are averaged over about 0.1 eV, so beside a steep edge they take in its tail.", "The rest of the states lies in shells that aren't named, such as most elements' outer s, or in no orbital, as between the atoms. Most metals' empty p shells aren't projected on, so their neighbours' counts and shares take in part of that weight.", "These states are calculated without spin–orbit coupling, which would split Ta 5d."], "structure": {"cell": {"a": 2.859, "c": 15.495}, "sites": [["Ta", "1a", 0, 0, 0], ["Ni", "2g", 0, 0, 0.2218], ["Ni", "2g", 0, 0, 0.4077], ["Al", "1d", 0.5, 0.5, 0.5], ["Al", "2h", 0.5, 0.5, 0.1305], ["Al", "2h", 0.5, 0.5, 0.3146]], "relaxed_in": "r²SCAN", "starting_structure": "a calculated one from the Alexandria database"}, "values": {"filled_shells": {"Ta 5d": {"electrons_per_atom": 4.2, "centre_eV": -2.49, "lower_mark_eV": -5.4, "upper_mark_eV": -0.6}, "Ni 3d": {"electrons_per_atom": 9.0, "centre_eV": -2.42, "lower_mark_eV": -4.1, "upper_mark_eV": -1.1}, "Al 3p": {"electrons_per_atom": 2.4, "centre_eV": -4.44, "lower_mark_eV": -8.4, "upper_mark_eV": -1.3}}, "states_at_the_fermi_level_per_eV_per_atom": 0.36, "mean_states_per_eV_per_atom_in_ranges_from_the_fermi_level": {"−1.5 to 0 eV": 0.5, "−0.3 to 0 eV": 0.4, "0 to 0.3 eV": 0.36, "0 to 1.5 eV": 0.3}, "shares_at_the_fermi_level_percent": {"Ni 3d": 46, "Al 3p": 27, "Ta 5d": 15, "the rest": 12}, "states_at_the_fermi_level_per_eV_per_atom_of_its_element": {"Ta 5d": 0.56, "Ni 3d": 0.41, "Al 3p": 0.19}}, "ground_state": {"method": "r²SCAN", "program": "our DFT code", "energy_above_hull_meV_per_atom": 28, "magnetic_order": "none"}, "notes_on_the_results": {"notes": ["Within 1.5 eV of the Fermi level the density of states, per eV and atom and averaged over about 0.1 eV, is highest (0.76) at −0.55 eV. It stays above half of that from −0.88 to −0.12 eV. Within 1.5 eV of the Fermi level it is lowest (0.21) at +0.85 eV."]}, "run_times": {"this_property": ["Our DFT code, r²SCAN single point with density of states (10 atoms, 432 k-points, 2,645-point k-mesh for the density of states): 14 s on 16 vCPUs (AMD EPYC)."]}}